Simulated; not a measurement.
{"formula": "Tl2Re3S6", "space_group": "C2/c", "property": "Bader charges", "method": {"name": "r²SCAN, with Bader's analysis of the density", "program": "our DFT code", "known_error": "In our tests on over 100 crystals, our DFT code's and VASP's mean charges of an element differed by 0.01 e in the median, and by about 0.3 e at most, in perchlorates, where our DFT code's match a calculation with all the electrons."}, "notes": ["Sites are numbered by element in the order of the structure's list, and are given only where an element's atoms differ by 0.05 e or more.", "A Bader charge is not an oxidation state: in a salt it's usually smaller, and in an alloy it also counts how the atoms share the space.", "Our own script averages the atoms' charges, and gives any maximum of the density on a bond between two like atoms of a non-metal or metalloid to those atoms.", "The values leave out spin–orbit coupling.", "The remaining notes are on the crystal's structure and ground state.", "The gap in r²SCAN is typically 20 to 30% too narrow, by our tests.", "With spin–orbit coupling a gap in r²SCAN is usually too narrow, so it needn't be nearer the real one than the gap without."], "caution": "The crystal's structure or ground state is in some doubt; see the notes after the results.", "structure": {"cell": {"a": 16.83, "b": 9.721, "c": 11.889, "beta": 90.39}, "sites": [["Tl", "4e", 0, 0.09, 0.25], ["Tl", "4e", 0, 0.7008, 0.25], ["Tl", "8f", 0.1089, 0.2458, 0.4879], ["Re", "8f", 0.158, 0.3484, 0.0215], ["Re", "8f", 0.2073, 0.1726, 0.8709], ["Re", "8f", 0.209, 0.1076, 0.085], ["S", "8f", 0.0342, 0.4732, 0.0718], ["S", "8f", 0.0865, 0.1374, 0.978], ["S", "8f", 0.1471, 0.0788, 0.6969], ["S", "8f", 0.1636, 0.4023, 0.825], ["S", "8f", 0.1675, 0.2817, 0.2159], ["S", "8f", 0.2424, 0.4556, 0.5606]], "relaxed_in": "r²SCAN", "starting_structure": "a calculated one from the Materials Project"}, "values": {"mean_charges_e": {"Tl": 0.65, "Re": 0.99, "S": -0.71}, "charges_of_unlike_sites_e": {"S1": -0.5, "S2": -0.78, "S3": -0.89, "S4": -0.69, "S5": -0.69, "S6": -0.73}, "mean_basin_volumes_Å3": {"Tl": 28.8, "Re": 13.4, "S": 24.2}}, "ground_state": {"method": "r²SCAN", "program": "our DFT code", "energy_above_hull_meV_per_atom": 0, "magnetic_order": "none"}, "notes_on_the_results": {"notes": ["The remaining notes are on the crystal's structure and ground state.", "The ground state's band edges weren't searched for again with spin–orbit coupling, so its gap with that may be too wide."]}, "run_times": {"this_property": ["Our DFT code, r²SCAN single point with Bader charges (44 atoms, 48 k-points): 52 s on 16 vCPUs (AMD EPYC)."]}}